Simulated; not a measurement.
{"formula": "Rb2Ce(BO3)2", "space_group": "R-3m", "property": "effective masses", "method": {"name": "r²SCAN without spin–orbit coupling or phonons, as the bare bands' conductivity masses, averaged over each edge's carriers at 300 K", "program": "The DFT code and BoltzTraP2 26.3.1"}, "notes": ["A carrier's mass is the harmonic mean over directions.", "The distance to the next band is the least at one k-point, among the states within 0.1 eV of the edge.", "A density-of-states mass gives the effective density of states at 300 K, and can lie under the conductivity mass where a band isn't parabolic.", "Values are capped at 50 mₑ. A heavier mass is only rough, and the interpolation's noise can make it far too light.", "The remaining notes are on the crystal's structure and ground state.", "The gap in r²SCAN is typically 20 to 30% too narrow, by our tests."], "caution": "Some of these results are doubtful; see the notes after them.", "structure": {"cell": {"a": 5.534, "c": 18.742}, "sites": [["Rb", "6c", 0, 0, 0.2091], ["Ce", "3a", 0, 0, 0], ["B", "6c", 0, 0, 0.4041], ["O", "18h", 0.144, 0.856, 0.5954]], "relaxed_in": "r²SCAN", "starting_structure": "a calculated one from the Alexandria database"}, "values": {"electron_mass_mₑ": "over 50", "electron_masses_by_direction_mₑ": {"in the ab plane": "over 50", "along c": "over 50"}, "electron_density_of_states_mass_mₑ": 29, "effective_density_of_conduction_states_at_300_K_per_cm3": 3.9e+21, "conduction_bottom_at": "Γ", "distance_to_the_next_conduction_band_eV": 0.15, "hole_mass_mₑ": 2.4, "hole_masses_by_direction_mₑ": {"in the ab plane": 1.6, "along c": 48}, "hole_density_of_states_mass_mₑ": 3.6, "effective_density_of_valence_states_at_300_K_per_cm3": 1.7e+20, "valence_top_at": "Γ", "distance_to_the_next_valence_band_eV": 0.39}, "ground_state": {"method": "r²SCAN", "program": "dft", "energy_above_hull_meV_per_atom": 19, "magnetic_order": "none"}, "notes_on_the_results": {"notes": ["Electrons, whose edge lies at Γ: 150 mₑ in the ab plane and 570 along c, with a harmonic mean of 190. Their density-of-states mass, with all bands and valleys, is 29.1 mₑ. At the edge's own wavevector, the next band lies 0.22 eV higher. Among the states within 0.1 eV of the edge, that vertical distance falls to about 0.15 eV.", "The gap of these bands, 1.57 eV, is well under HSE06's with spin–orbit coupling, 3.04, so their edges may be other states than the real ones, or have other shapes.", "The conduction band may be cerium's 4f, which r²SCAN misplaces."], "on_the_method": {"known_error": "We have no test on bands as narrow as its electrons', whose masses depend strongly on the functional, and whose real carriers often hop as small polarons."}}, "run_times": {"this_property": ["r²SCAN single point with band energies, 2 runs (11 atoms, 4×4×4 k-mesh): 9 s (bands at 93 k-points) and 22 s (bands at 40 k-points) on 4 vCPUs (Intel Xeon).", "r²SCAN single point with band energies, 2 runs (11 atoms, 4×4×4 k-mesh, bands at 320 k-points): 13 to 14 s each on 16 vCPUs (Intel Xeon).", "BoltzTraP2, band interpolation and Boltzmann transport (11 atoms, 7 bands, 113 irreducible k-points): 5 s on 4 vCPUs (Intel Xeon).", "Together these used 9.6 vCPU-minutes."]}}